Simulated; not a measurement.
{"formula": "WMoB", "space_group": "Fmmm", "property": "Bader charges", "method": {"name": "r²SCAN, with Bader's analysis of the density", "program": "our DFT code", "known_error": "In our tests on over 100 crystals, our DFT code's and VASP's mean charges of an element differed by 0.01 e in the median, and by about 0.3 e at most, in perchlorates, where our DFT code's match a calculation with all the electrons."}, "notes": ["A Bader charge is not an oxidation state: in a salt it's usually smaller, and in an alloy it also counts how the atoms share the space.", "Our own script averages the atoms' charges, and gives any maximum of the density on a bond between two like atoms of a non-metal or metalloid to those atoms.", "Electrons between the atoms, as in an electride, count as an atom's unless the density has a maximum there.", "The values leave out spin–orbit coupling."], "values": {"mean_charges_e": {"W": 0.48, "Mo": 0.56, "B": -1.03}, "mean_basin_volumes_Å3": {"W": 14.2, "Mo": 13.2, "B": 9.2}}, "structure": {"cell": {"a": 4.754, "b": 7.811, "c": 7.89}, "sites": [["W", "8i", 0, 0, 0.1693], ["Mo", "8h", 0, 0.3293, 0], ["B", "8f", 0.25, 0.25, 0.25]], "relaxed_in": "r²SCAN", "starting_structure": "a calculated one from the Materials Project"}, "ground_state": {"method": "r²SCAN", "program": "our DFT code", "energy_above_hull_meV_per_atom": 49, "magnetic_order": "none"}, "run_times": {"this_property": ["Our DFT code, r²SCAN single point with Bader charges (6 atoms, 1,215 k-points): 19 s on 4 vCPUs (AMD EPYC)."]}}